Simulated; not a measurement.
{"formula": "Ba3SrO4", "space_group": "Cmmm", "property": "electric field gradients and quadrupole couplings", "method": {"name": "r²SCAN", "program": "dft", "known_error": "In our tests on 74 crystals, 83 quadrupole couplings of various elements lay typically 10% from the measured ones, and within 25% four times in five, though small ones can be far off."}, "notes": ["The gradients are for atoms at rest. Vzz is the tensor's principal value of largest size. A coupling is the size of eQVzz/h, for the isotope's tabulated quadrupole moment Q (Stone, IAEA, INDC(NDS)-0833, 2021). A site's number counts its element's sites in the structure's order.", "The remaining notes are on the crystal's structure and ground state.", "The gap in r²SCAN is typically 20 to 30% too narrow, by our tests."], "caution": "Some of these results are doubtful; see the notes after them.", "values": {"sites": {"Ba1": {"Vzz_1e21_V_per_m2": -3.11, "asymmetry": 0.66, "isotope": "137Ba", "quadrupole_coupling_size_MHz": 17.8, "highest_NQR_line_MHz": 9.5}, "Ba2": {"Vzz_1e21_V_per_m2": -4.66, "asymmetry": 0.96, "isotope": "137Ba", "quadrupole_coupling_size_MHz": 26.6, "highest_NQR_line_MHz": 15.2}, "Sr": {"Vzz_1e21_V_per_m2": 1.51, "asymmetry": 0.32, "isotope": "87Sr", "quadrupole_coupling_size_MHz": 11.1, "highest_NQR_line_MHz": 1.84}, "O1": {"Vzz_1e21_V_per_m2": -1.58, "asymmetry": 0.07, "Vzz_axis": "along b (towards a neighbouring Ba)", "isotope": "17O", "quadrupole_coupling_size_MHz": 0.977, "highest_NQR_line_MHz": 0.293}, "O2": {"Vzz_1e21_V_per_m2": 1.58, "asymmetry": 0.02, "Vzz_axis": "along b (along its bonds to Ba and Sr)", "isotope": "17O", "quadrupole_coupling_size_MHz": 0.975, "highest_NQR_line_MHz": 0.293}}}, "structure": {"cell": {"a": 7.718, "b": 10.904, "c": 3.853}, "sites": [["Ba", "2a", 0, 0, 0], ["Ba", "4f", 0.25, 0.25, 0.5], ["Sr", "2b", 0.5, 0, 0], ["O", "4h", 0.2595, 0, 0.5], ["O", "4i", 0, 0.2559, 0]], "relaxed_in": "r²SCAN", "starting_structure": "a calculated one from the Alexandria database"}, "ground_state": {"method": "r²SCAN", "program": "dft", "energy_above_hull_meV_per_atom": 24, "magnetic_order": "none"}, "notes_on_the_results": {"notes": ["By Löwdin's projections, O1's p orbital along the axis of Vzz holds 1.68 electrons, and the two across it 1.66 each on average; O2's p orbital along the axis of Vzz holds 1.65 electrons, and the two across it 1.67 each on average. These counts move charge from anions to cations, so they compare only between sites with like neighbours, and to about 0.03 electron. In our tests an imbalance of under 0.2 electron followed the gradient poorly.", "Where the asymmetry is near 1, Vzz's sign and axis say little."]}, "run_times": {"this_property": ["r²SCAN single point with electric field gradients (8 atoms, 240 k-points): 7 s on 4 vCPUs (AMD EPYC).", "r²SCAN single point (8 atoms, 240 k-points): 9 s on 4 vCPUs (AMD EPYC).", "Together these used 64 vCPU-seconds."]}}